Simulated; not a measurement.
{"property": "capture of carriers at a defect's level", "host": "Hf₀.₅Zr₀.₅O₂ in hafnia's polar orthorhombic form, with Hf and Zr in alternate (001) planes", "formula": "HfZrO4", "space_group": "Pc", "defect": "F on a site of O next to N on a site of O", "symbol": "F_O–N_O", "level": "(0/-1)", "lies_on": "site 1 of O's 4 kinds (1 Hf and 2 Zr at a mean 2.11 Å in the crystal) and site 4 of O's 4 kinds (2 Hf and 2 Zr at a mean 2.19 Å in the crystal)", "series": ["Capture at the levels of F_O–N_O in Hf₀.₅Zr₀.₅O₂ in hafnia's polar orthorhombic form, with Hf and Zr in alternate (001) planes", "Capture at the (0/-1) level of F_O in Hf₀.₅Zr₀.₅O₂ in hafnia's polar orthorhombic form, with Hf and Zr in alternate (001) planes, alone and with a neighbouring defect", "Capture at the (0/-1) level of N_O in Hf₀.₅Zr₀.₅O₂ in hafnia's polar orthorhombic form, with Hf and Zr in alternate (001) planes, alone and with a neighbouring defect"], "method": "Every value is calculated by DFT, and not measured, in our plane-wave PAW DFT code. Each is under its method's name: the screened hybrid HSE06; DD-r²SCAN, which is r²SCAN with a share of 1/ε∞ = 0.205 of unscreened exact exchange; the middle-range hybrid HISS; or plain r²SCAN, whose gap is too narrow. The cell has 144 sites, on r²SCAN's lattice, with one mean-value k-point and smooth cutoffs centred on 510 eV (HSE06 and HISS) and 570 eV (DD-r²SCAN and r²SCAN). Each charge's start came from a search of many sites, shapes and spins in r²SCAN and HSE06, on an earlier build. HSE06 relaxed those starts. To find two states that a downhill path joins, one charge's structure is then given the other charge and relaxed. Each method relaxed both states at those spins, and followed each along the line through the minima, with closed shells kept unpolarised. Lower electronic states were searched for at both minima's structures, and not at the other points. The points take a looser SCF tolerance than the default, which moved a test's energy by under 0.2 meV. Where the carrier leaves its orbital on the defect, the difference of the two curves is extended as a straight line. Levels have Kumagai and Oba's correction (Phys. Rev. B 89, 195205), and count from that method's own band edges. The ions beyond the cell are added, as a second vibration that a point charge displaces, to the relaxation energies, Huang–Rhys factors, light, barriers and cross-sections. Cross-sections follow Alkauskas, Yan and Van de Walle (Phys. Rev. B 90, 075202), on each method's anharmonic curves. All take HSE06's electron–phonon coupling with the bands within 26 meV of the edge, uncorrected for the cell's charge, and a point charge's Sommerfeld factor at HSE06's harmonic mean mass. That analysis is by our own code. There is no spin–orbit coupling, dispersion term, vibrational entropy or narrowing of the gap by vibrations.", "lab_check": {"result": "This kind missed most of the marks that were set before it was compared with measurements. Only its levels passed. The figures are HSE06's, mostly for Si, Ge and GaN, and no gate oxide or silicon nitride was checked.", "levels": "Passed in HSE06 and DD-r²SCAN, and missed in the other two. 55 of 57 were found, and missed by 0.13 eV on average (10% of the gap), and by up to 0.67. DD-r²SCAN's missed by 0.13, HISS's by 0.18 and r²SCAN's by 0.28. Differences within a host missed by 0.14 eV, which is 90% of their mean size, though those over 0.2 eV had the right sign in 93% of pairs. The only three in oxides (Ga₂O₃ and ZnO) were all about 0.4 eV too shallow (34 to 71% of their depth). HSE06's gaps of GaN and AlN are 8% too narrow, and the other hybrids' 5 to 16% too wide. Oxides' gaps may be further off.", "relaxation_energies": "Missed. 20 were too large by 0.17 eV on average (53% of the measured mean), as an offset and not a factor, and the other hybrids' were larger still. In GaN about 0.07 eV of that comes from how the measured ones are defined. Changes within a host were good to 28%, and those over 0.1 eV had the right sign in 96% of pairs. Ten phonon energies were 37% too low, largely as they leave out the ions beyond the cell.", "light": "Missed. All 16 energies were too low, by 0.45 eV on average (17%; DD-r²SCAN's missed by 12% and HISS's by 11%) and by up to 1.3 in ZnO, though changes over 0.2 eV within a host all had the right sign. Ten widths in GaN were within 11% on average, but their order was unreliable.", "cross_sections": "Missed badly. 30 of 44 got a value. The 16 that release under three times their relaxation energy were off by a median factor of 10, and by up to 10⁵. The other 14 were off by a median factor of about 6,000, and by up to 10¹⁰ or more, nearly all too low, as were all 7 at attractive centres.", "barriers": "Missed. The cross-sections' own had a value for only 11, which missed by 0.02 eV on average, or as much as their size. Of the 16 classical barriers on the curves, 8 were under 0.1 eV, and the rest were 0.12 to 2.3 eV. So a high barrier or a small cross-section here doesn't show that the real capture is slow."}, "known_error": "A random sample, of 69 levels of 25 defects, was repeated in HSE06 in a cell about twice as large, at one k-point. In gaps over 2 eV the levels moved by 0.3% of the gap on average, the relaxation energies by 1.5% of their mean and the barriers by 5% of theirs. In narrower gaps those were 1.3%, 7% and 27%, the last mostly in a few cases. Cross-sections typically moved under twofold, but at worst by over 10⁵ (in Ge). By the later, fuller set of those repeats, about one in nine distances between the minima, and one in seven Huang–Rhys factors, moved by 10% or more. Searching 26 crossings in all coordinates changed their barriers by about 20% of their mean, and lowered 5 by over 0.1 eV. In a small cell, VASP's HSE06 repeated 172 sums of the two relaxation energies to 0.3% of their mean in the wider gaps, and to 0.5% in the narrower. In one more it ended in another electronic state, and was 55% higher. A barrier that rests on an extended curve is rough. Searching 61 defects again, with three times the random moves, found a lower state at 7 of their 183 stable charges (4%).", "definitions": "Q is the mass-weighted distance along the straight line from the higher charge's minimum (x = 0) to the lower's (x = 1). A charge's relaxation energy is its energy at the other's structure above its own minimum. Its phonon energy is from the cell's curvature along Q about that minimum, and its Huang–Rhys factor counts the phonons in its relaxation. A barrier on the curves is the least classical energy at which the two states meet, with the carrier at its band's edge. Tunnelling or a crossing off the line can make a real activation energy far lower, and a repulsive centre's field adds to it. Marcus's is (released − λ)²/4λ, for the mean relaxation energy λ, where the two are within twofold. A capture is inverted if it releases more than the final charge's relaxation energy. Light's energies are vertical ones, between the level and that band's edge. They're given where they lie in the gap and both charges keep the carrier on the defect, and don't show that it glows. A width is at half height, for a Gaussian. It takes one vibration along the line for all those in the cell, and so is narrower than they would give wherever soft and stiff ones both take part. A cross-section is for direct capture by many phonons alone, into one final structure, and is the coefficient over √(3kT/m), with the density-of-states mass. It leaves out capture through excited or hydrogen-like states, other vibrations, Auger capture and light, so a real one can be far larger. The carrier is taken to be in its band, though many oxides trap holes by themselves. A host's atom between the sites, with an empty site beside it, has sometimes just swung aside by about 1 Å, with its bonds whole. A small v is a vacancy.", "notes_with_values_in_HSE06_unless_they_name_another_method": ["In this host HSE06 traps a hole with no defect, about 0.35 eV from its band's edge. So a defect binds one only by as much as its level is deeper than that.", "Some of these results are doubtful; see the notes after them."], "band_gap_eV": {"HSE06": 5.62, "DD-r²SCAN": 6.33, "HISS": 6.49, "r²SCAN": 4.47}, "level_above_valence_band_eV": {"HSE06": 5.37, "DD-r²SCAN": 5.78, "HISS": 6.06, "r²SCAN": 4.52}, "distance_between_the_minima_u½Å": {"HSE06": 2.0, "DD-r²SCAN": 1.96, "HISS": 1.71, "r²SCAN": 1.59}, "longest_move_of_an_atom_Å": {"HSE06": 0.19, "DD-r²SCAN": 0.19, "HISS": 0.16, "r²SCAN": 0.15}, "part_of_each_relaxation_energy_from_ions_beyond_the_cell_eV": 0.29, "states": [{"charge": 0, "net_spin_μB": 0, "structure_in_HSE06": "One F lies on a 3-fold site of O, with 2 Zr at 2.11 to 2.34 Å, 1 Hf at 2.28 Å, 1 N at 2.54 Å and 3 O at 2.65 to 2.74 Å. One N lies on a 4-fold site of O, with 2 Zr at 2.09 to 2.20 Å, 2 Hf at 2.12 to 2.16 Å, 1 F at 2.54 Å and 3 O at 2.60 to 2.67 Å. Those two atoms are 2.54 Å apart.", "relaxation_energy_eV": {"HSE06": 1.02, "DD-r²SCAN": 1.06, "HISS": 1.06, "r²SCAN": 0.75}, "phonon_energy_meV": {"HSE06": 39, "DD-r²SCAN": 41, "HISS": 48, "r²SCAN": 39}, "Huang_Rhys_factor": {"HSE06": 22.0, "DD-r²SCAN": 22.0, "HISS": 20.0, "r²SCAN": 15.0}}, {"charge": -1, "net_spin_μB": 1, "structure_in_HSE06": "One F lies on a 3-fold site of O, with 2 Zr at 2.16 to 2.33 Å, 1 Hf at 2.25 Å, 1 N at 2.53 Å and 4 O at 2.64 to 2.80 Å. One N lies on a 4-fold site of O, with 2 Zr at 2.09 to 2.21 Å, 2 Hf at 2.11 to 2.17 Å, 1 F at 2.53 Å and 3 O at 2.59 to 2.66 Å. Those two atoms are 2.53 Å apart.", "relaxation_is_a_rough_one_from_an_extended_curve_in": "HSE06, DD-r²SCAN, HISS and r²SCAN", "relaxation_energy_eV": {"HSE06": 0.81, "DD-r²SCAN": 0.88, "HISS": 0.87, "r²SCAN": 0.59}, "phonon_energy_meV": {"HSE06": 35, "DD-r²SCAN": 37, "HISS": 45, "r²SCAN": 26}, "Huang_Rhys_factor": {"HSE06": 18.0, "DD-r²SCAN": 19.0, "HISS": 17.0, "r²SCAN": 15.0}}], "electron_capture": {"reaction": "F_O–N_O(0) + e⁻ → F_O–N_O(-1)", "centre": "neutral", "energy_released_eV": {"HSE06": 0.25, "DD-r²SCAN": 0.55, "HISS": 0.43, "r²SCAN": -0.06}, "barrier_rests_on_an_extended_curve_in": "HSE06, DD-r²SCAN, HISS and r²SCAN", "barrier_on_the_curves_eV": {"DD-r²SCAN": 0.03, "HISS": 0.07}, "Marcus's_barrier_eV": {"HSE06": 0.12, "DD-r²SCAN": 0.04, "HISS": 0.07, "r²SCAN": 0.2}, "absorbed_light_that_frees_the_carrier_eV": {"HSE06": 1.27, "DD-r²SCAN": 1.62, "HISS": 1.49, "r²SCAN": 0.69}, "direct_multiphonon_cross_section_at_300_K_cm²": {"HSE06": 8.7e-16, "DD-r²SCAN": 1.3e-14, "HISS": 3e-15, "r²SCAN": 2.1e-17}, "its_range_among_the_hybrids_in_decades": 1.2, "in_HSE06": {"coupling_eV_per_u½Å": 0.061, "coupling_taken_at": "F_O–N_O(-1)", "Sommerfeld_factor_at_300_K": 1.0, "coefficient_at_300_K_cm³_per_s": 7.6e-09, "cross_section_cm²": {"150 K": 3.9e-16, "450 K": 1.5e-15}, "its_activation_energy_near_300_K_eV": 0.04}}, "hole_capture": {"reaction": "F_O–N_O(-1) + h⁺ → F_O–N_O(0)", "centre": "attractive", "energy_released_eV": {"HSE06": 5.37, "DD-r²SCAN": 5.78, "HISS": 6.06, "r²SCAN": 4.52}, "barrier_on_the_curves_eV": {"HSE06": "over 2.5", "DD-r²SCAN": "over 2.5", "HISS": "over 2.5", "r²SCAN": "over 2.5"}, "Marcus's_barrier_eV": {"HSE06": "over 2.5", "DD-r²SCAN": "over 2.5", "HISS": "over 2.5", "r²SCAN": "over 2.5"}, "emitted_light_eV": {"HSE06": 4.35, "DD-r²SCAN": 4.72, "HISS": 5.0, "r²SCAN": 3.77}, "its_width_at_0_K_eV": {"HSE06": 0.56, "DD-r²SCAN": 0.57, "HISS": 0.58, "r²SCAN": 0.54}, "doubts_on_the_cross_section": "In HSE06 the capture releases over three times its relaxation energy, where one vibration gives far too little, and other routes usually take over. The coupling along the line is very weak, as it is where symmetry forbids it, so other vibrations, or a band just past the edge, may carry the capture. An attractive centre often captures much faster through its hydrogen-like states.", "direct_multiphonon_cross_section_at_300_K_cm²": {"HSE06": "under 1e-24", "DD-r²SCAN": "under 1e-24", "HISS": "under 1e-24", "r²SCAN": "under 1e-24"}, "in_HSE06": {"coupling_eV_per_u½Å": 0.0003, "coupling_taken_at": "F_O–N_O(-1)", "Sommerfeld_factor_at_300_K": 9.0}}, "agreement_between_methods": {"the_level_lies": {"in the gap's upper half": "HSE06, DD-r²SCAN and HISS", "outside the gap": "r²SCAN"}, "the_lower_barrier_on_the_curves_is": {"the electron's": "HSE06, DD-r²SCAN, HISS and r²SCAN"}, "the_electron's_capture_is": {"not inverted": "HSE06, DD-r²SCAN, HISS and r²SCAN"}, "the_hole's_capture_is": {"inverted": "HSE06, DD-r²SCAN, HISS and r²SCAN"}, "range_of_λ_among_the_hybrids_as_percent_of_its_mean": 6}, "atoms_in_HSE06": {"orbital_that_takes_the_carrier": "By Löwdin's projections at x = 0.5 and one k-point, which can make like atoms differ, it has 46% on Zr2 (mostly d), 13% on Zr5 (mostly d), 5% on Hf4 (mostly d) and 5% on Zr4 (mostly d), and 10% on the half of the atoms that is furthest from the defect.", "bonds_and_near_distances_that_change_most_Å_from_0_to_-1": ["O9–Hf5 2.290 → 2.136", "O7–Zr2 2.253 → 2.402", "O8–Zr2 2.087 → 2.163", "O9–Zr2 2.120 → 2.180", "O8–Hf3 2.276 → 2.217", "Zr2–O3 2.148 → 2.204"], "columns": "atom | place at x = 0, in Å from the defect's middle | move to x = 1, in Å | moments at x = 0 and 1, in μB | Bader charges likewise", "nearest_atoms": ["F1 | -0.37 1.18 0.27 | 0.00 0.00 -0.01 | 0.00 0.01 | -0.82 -0.83", "N1 | 0.37 -1.18 -0.27 | 0.01 0.00 0.01 | 0.00 0.00 | -1.75 -1.75", "Zr1 | 1.51 0.01 1.02 | -0.01 0.01 0.00 | 0.00 0.00 | 2.67 2.67", "Zr2 | -1.26 2.92 1.06 | -0.09 -0.01 0.05 | 0.00 0.47 | 2.75 2.42", "Hf1 | 1.74 -2.23 -1.49 | 0.00 0.00 0.01 | 0.00 0.00 | 2.74 2.73", "Hf2 | -0.85 -0.01 -1.61 | -0.01 0.01 0.01 | 0.00 0.00 | 2.74 2.75", "Zr3 | -1.14 -2.21 0.96 | 0.00 -0.01 0.00 | 0.00 0.00 | 2.70 2.69", "O1 | 0.20 -1.27 2.32 | 0.00 0.00 0.00 | 0.00 0.00 | -1.38 -1.39", "O2 | 0.19 -1.29 -2.87 | -0.01 0.01 0.01 | 0.00 0.00 | -1.38 -1.38", "O3 | -2.94 1.82 0.30 | -0.02 -0.10 -0.11 | 0.00 0.04 | -1.37 -1.37", "O4 | -2.28 -0.85 -0.29 | 0.01 -0.04 -0.01 | 0.00 0.00 | -1.39 -1.39", "O5 | 2.26 1.76 0.24 | 0.00 0.01 0.00 | 0.00 0.00 | -1.37 -1.37", "O6 | 3.08 -0.94 -0.26 | 0.01 0.00 0.01 | 0.00 0.00 | -1.38 -1.38", "O7 | 0.37 3.76 -0.26 | 0.02 0.05 -0.03 | 0.00 0.01 | -1.39 -1.39", "O8 | 0.16 3.81 2.29 | 0.05 0.00 0.01 | 0.00 0.02 | -1.38 -1.39", "Zr4 | -3.82 0.10 1.00 | -0.01 -0.01 -0.01 | 0.00 0.02 | 2.74 2.73", "O9 | -2.46 4.17 2.29 | 0.06 0.15 0.11 | 0.00 0.05 | -1.38 -1.42", "Hf3 | 1.76 2.78 3.54 | -0.01 0.01 -0.01 | 0.00 0.00 | 2.78 2.78", "Hf4 | -3.50 2.78 3.55 | 0.01 0.03 -0.01 | 0.00 0.09 | 2.78 2.72", "Hf5 | -0.85 5.17 3.58 | 0.02 0.00 0.00 | 0.00 0.03 | 2.78 2.76", "Zr5 | -3.85 5.17 1.00 | 0.03 -0.06 0.01 | 0.00 0.12 | 2.74 2.67"]}, "curves_in_HSE06": {"columns": "x | Q in u½Å | the cell's energy in eV above its own minimum, of F_O–N_O(0) | of F_O–N_O(-1). Brackets mark a point that the curve leaves out, as one charge's electrons are changing their state there or before it, and a dash one that wasn't obtained.", "points": ["-1.85 | -3.70 | 2.612 | (2.767)", "-1.37 | -2.74 | 1.406 | (1.594)", "-0.90 | -1.80 | 0.602 | (0.819)", "-0.44 | -0.87 | 0.140 | (0.379)", "0.00 | 0.00 | 0.000 | (0.240)", "0.25 | 0.50 | 0.046 | (0.219)", "0.50 | 1.00 | 0.185 | 0.126", "0.75 | 1.50 | 0.415 | 0.035", "1.00 | 2.00 | 0.738 | 0.000", "1.51 | 3.01 | 1.682 | 0.169", "1.95 | 3.89 | 2.810 | 0.616", "2.40 | 4.81 | 4.302 | 1.410", "2.88 | 5.75 | 6.187 | 2.608"]}, "host_crystal": {"primitive_cell_Å": ["0.0000 5.0511 0.0000", "-0.0077 0.0000 5.0781", "5.2654 0.0000 -0.0080"], "supercell_matrix": [[-2, 1, -1], [1, -2, -1], [-1, -2, 1]], "nearest_image_Å": 12.5, "means_over_directions_in_r²SCAN": {"optical_permittivity": 4.88, "static_permittivity": 23.6, "mean_longitudinal_optical_phonon_meV": 83}, "masses_of_one_band_and_valley_in_HSE06": {"electron": {"density_of_states": 1.8, "harmonic_mean": 1.8}, "hole": {"density_of_states": 2.5, "harmonic_mean": 1.7}}}, "notes_on_the_results": {"notes_with_values_in_HSE06_unless_they_name_another_method": ["In r²SCAN the level lies outside the gap, so one of the two charges would give up its carrier to a band."]}, "run_times": ["HSE06 relaxation and search for lower electronic states in our DFT code, 3 runs (144 atoms): 27 to 47 s each on one H100.", "HSE06 in our DFT code: both charges' relaxations, the points of both curves, and the searches for lower electronic states (144 atoms): 230 s on one H100.", "HSE06 relaxation of the perfect supercell, and band edges in the primitive cell, in our DFT code (144 atoms): 24 s on one H200.", "HSE06 electron–phonon couplings with the band edges in our DFT code (144 atoms): 112 s on one H100.", "DD-r²SCAN in our DFT code: both charges' relaxations, the points of both curves, and the searches for lower electronic states (144 atoms): 316 s on one H100.", "DD-r²SCAN relaxation of the perfect supercell, and band edges in the primitive cell, in our DFT code (144 atoms): 31 s on one H200.", "HISS in our DFT code: both charges' relaxations, the points of both curves, and the searches for lower electronic states (144 atoms): 350 s on one H100.", "HISS relaxation of the perfect supercell, and band edges in the primitive cell, in our DFT code (144 atoms): 34 s on one H200.", "r²SCAN in our DFT code: both charges' relaxations, the points of both curves, and the searches for lower electronic states (144 atoms): 1,236 s on 32 vCPUs (AMD EPYC 9755).", "r²SCAN relaxation of the perfect supercell, and band edges in the primitive cell, in our DFT code (144 atoms): 30 s on 32 vCPUs (AMD EPYC)."]}